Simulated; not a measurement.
{"material": "amorphous SiO₂/largely crystalline HfO₂ with an oxide layer of 75% Li and 25% W", "family": "dipole layers between amorphous silica and largely crystalline hafnia", "design": {"dopant": "Li", "codopant": "W", "share": 25}, "added_cations_1e14_per_cm2": {"Li": 5.44, "W": 1.81}, "method": "Learned potentials made this structure. NEP89 quenched the two films, and PET-MAD relaxed them, and then, with every mass set to 25 u, melted the middle of the stack at 5000 K, held it at 3200 K for 4.5 ps, cooled it to 1400 K in 9 ps and then to 100 K, and relaxed it. r²SCAN at 500 eV (PAW, Γ point, dipole correction) then relaxed it for up to 12 steps, towards 0.12 eV/Å. Atoms tagged 0 stayed where the potentials put them, and those tagged 2 moved as one body. The undoped stacks' and crystalline oxides' values were calculated beforehand in the DFT code, with the same PAW files. A threshold shift is the vacuum step of a blank, which is the same stack with a layer of HfO₂, less this stack's.", "check_against_measurements": "This method missed its check: for six elements, differences between mean shifts were 0.32 V off, where 0.25 was allowed and predicting no change gives 0.44. That supports a large change's direction, and not its size. The other quantities are unchecked. No measured shift was compared for Li. No measured shift was compared for W.", "limits": "There is no silicon channel, gate metal or fixed charge, and the layer was put at the interface by hand. The potentials have no explicit long-range electrostatics. PET-MAD's energies favour large dipoles more than r²SCAN's do, so it probably exaggerates differences between layers. The slab's free faces can set its gap. The melt's height is fixed by an assumed volume for each oxide, which the added thickness mostly repeats.", "note": "This is one small glass. Its step scatters from glass to glass by 0.6 to 1.2 V, depending on the layer, so only the mean of many is a prediction. A state's shares are as the DFT code divides it among the atoms, and another division would give other shares.", "zero_of_the_shifts": "The blank only adds HfO₂ to HfO₂, which should shift nothing, yet its vacuum step lies 0.26 ± 0.05 V from that of the stack with no layer, for an unknown cause. So the zero of these shifts is unsure by about that much, and those from the blank were mostly more negative than the measured ones.", "threshold_shift_of_all_cells_V": {"mean": -0.741, "standard_error": 0.079, "cells": 127, "mean_from_the_stack_with_no_layer": -0.474}, "r2SCAN": {"vacuum_step_hafnia_less_silica_eV": -1.02, "slab_gap_eV": 3.687, "highest_filled_state_shares": {"O": 0.95, "Si": 0.01, "Hf": 0.03, "W": 0.0, "Li": 0.01}, "lowest_empty_state_shares": {"O": 0.39, "Si": 0.01, "Hf": 0.08, "W": 0.53, "Li": 0.01}, "threshold_shift_V": -0.349, "largest_force_left_eV_per_angstrom": 0.716, "dopants": {"Li": {"effective_coordination_number": 3.25, "oxygen_bond_angstrom": 1.959, "share_of_its_oxygens_on_Si": 0.71, "share_of_its_oxygens_on_Hf": 0.47}, "W": {"effective_coordination_number": 4.23, "oxygen_bond_angstrom": 1.826, "share_of_its_oxygens_on_Si": 0.33, "share_of_its_oxygens_on_Hf": 0.56}}, "Si_O_Si_bridges": 41, "oxygens_on_one_Si": 14, "O_O_bonds": 0}, "structure_from_the_learned_potentials": {"cell_angstrom": [10.5, 10.5, 28.0], "elements": "O O Si O O O O Si Si O O Si O O O Si O O Si Si Si O O Si O O O Si O O Si Si O O O O O Si Si O O O Si Si O O Si O O Si O O O O O O O O O Si O Si Si O O O O Si Si O O Si Hf O O O Hf Hf O O O Hf O Hf O Hf Hf O O Hf Hf O O O O Hf O O O O Hf Hf O Hf Hf O O O O O O O O O Hf Hf Hf Hf O O O O O Hf O O Hf O O O O Hf O O O Hf Hf O O O Hf O O O O W Li O Li Li Li O O O O O O O W Li Li", "tags": "10001011101011000110110111110011001110110101000100010101111001010000100011221212111121222222212221121212211211221112122212211111111212221122122111111111111111111", "positions_angstrom": [[9.854, 1.216, 11.687], [0.514, 7.755, 7.947], [7.578, 5.099, 5.986], [5.448, 2.96, 7.34], [2.152, 9.954, 13.037], [6.96, 9.418, 5.768], [8.471, 7.396, 11.238], [7.654, 3.479, 11.457], [2.583, 0.584, 9.392], [1.35, 4.02, 5.401], [0.362, 8.357, 15.892], [0.034, 3.964, 6.386], [1.282, 1.225, 9.945], [6.186, 7.207, 12.356], [3.249, 5.728, 5.632], [6.077, 6.374, 8.239], [7.47, 6.648, 5.412], [9.721, 6.124, 9.476], [9.145, 1.196, 10.174], [3.808, 7.034, 6.396], [4.47, 3.926, 11.128], [6.063, 3.977, 11.543], [5.039, 7.69, 5.567], [2.535, 8.391, 13.006], [0.522, 5.961, 11.673], [8.136, 10.412, 10.377], [5.814, 0.956, 10.573], [5.535, 4.726, 15.81], [6.71, 7.757, 7.672], [0.316, 5.029, 7.577], [6.681, 10.385, 9.706], [6.818, 7.479, 10.919], [4.504, 6.445, 7.77], [2.979, 3.756, 7.472], [1.537, 7.378, 13.73], [3.47, 10.46, 10.683], [8.579, 4.819, 11.536], [4.164, 3.02, 8.297], [9.474, 6.052, 11.053], [9.403, 7.128, 14.211], [4.05, 3.232, 5.149], [1.91, 6.079, 9.495], [5.555, 2.891, 5.733], [0.381, 7.113, 14.831], [9.461, 0.794, 8.58], [3.743, 1.508, 8.705], [9.966, 0.881, 7.05], [6.188, 8.86, 10.197], [0.534, 10.145, 6.738], [2.902, 4.169, 5.881], [2.411, 9.718, 8.477], [6.312, 6.35, 9.842], [6.595, 4.036, 5.221], [6.735, 5.626, 15.2], [0.008, 2.388, 6.773], [4.71, 0.421, 12.991], [5.716, 7.029, 18.054], [3.307, 5.064, 11.57], [2.642, 7.636, 11.486], [0.559, 6.25, 8.588], [9.084, 4.483, 5.82], [4.496, 0.957, 11.505], [1.488, 8.949, 7.391], [4.499, 3.983, 9.528], [8.576, 0.774, 6.24], [6.12, 1.372, 5.558], [6.996, 5.216, 7.521], [7.029, 0.372, 6.494], [2.092, 6.114, 11.119], [2.605, 8.134, 6.505], [6.599, 0.377, 8.119], [6.583, 7.89, 6.048], [1.145, 1.92, 16.445], [2.711, 9.095, 19.198], [6.424, 5.515, 22.843], [1.505, 0.267, 21.037], [4.038, 3.634, 18.611], [2.616, 9.014, 21.319], [7.955, 2.602, 12.774], [9.281, 3.765, 20.839], [5.501, 3.162, 15.337], [1.567, 5.287, 17.318], [7.504, 0.099, 17.282], [9.04, 3.823, 18.554], [3.981, 2.017, 22.808], [1.463, 9.159, 17.35], [0.029, 0.264, 22.424], [4.035, 0.268, 20.843], [9.23, 2.017, 22.799], [2.618, 2.017, 21.328], [7.866, 5.514, 21.315], [9.228, 5.52, 22.795], [6.425, 9.01, 22.844], [5.03, 0.472, 15.63], [1.172, 2.015, 22.851], [5.28, 0.261, 22.428], [4.032, 3.764, 20.844], [2.844, 2.126, 19.312], [0.016, 5.684, 18.466], [6.751, 3.762, 21.036], [3.954, 7.416, 18.695], [5.279, 7.262, 22.422], [0.756, 5.716, 15.58], [5.279, 3.763, 22.429], [7.867, 2.014, 21.321], [10.409, 0.489, 17.136], [3.016, 5.435, 19.074], [1.502, 3.765, 21.038], [8.076, 5.51, 19.205], [4.92, 9.361, 18.097], [9.279, 7.264, 20.832], [6.752, 0.263, 21.034], [0.011, 1.868, 14.581], [4.299, 5.518, 15.023], [3.88, 0.425, 18.732], [0.027, 3.765, 22.427], [6.647, 8.617, 17.291], [2.616, 5.516, 21.322], [1.171, 5.517, 22.845], [9.283, 0.268, 20.836], [8.402, 7.578, 16.963], [4.03, 7.262, 20.838], [6.424, 2.011, 22.848], [5.481, 7.048, 14.226], [8.483, 1.962, 19.22], [10.443, 8.898, 18.672], [9.052, 0.095, 18.61], [2.8, 9.431, 15.624], [2.701, 3.56, 16.958], [4.015, 8.362, 13.661], [2.409, 7.245, 17.36], [0.027, 7.264, 22.419], [7.907, 8.923, 19.198], [1.498, 7.265, 21.027], [3.982, 9.012, 22.794], [7.866, 9.013, 21.314], [6.604, 1.888, 16.522], [2.371, 0.56, 17.406], [6.75, 7.264, 21.026], [1.173, 9.011, 22.844], [9.22, 7.211, 18.726], [9.231, 9.015, 22.789], [3.98, 5.517, 22.799], [8.216, 2.59, 10.184], [3.905, 2.481, 11.629], [9.074, 1.297, 13.639], [3.585, 3.365, 15.103], [7.866, 1.398, 14.948], [8.863, 8.308, 12.916], [1.192, 0.691, 11.77], [9.075, 8.815, 15.405], [9.084, 10.022, 13.636], [0.217, 3.384, 17.429], [2.683, 1.616, 14.857], [5.255, 4.609, 17.405], [6.289, 8.389, 15.353], [5.199, 1.898, 18.139], [7.808, 3.342, 17.097], [3.646, 0.098, 14.592], [3.792, 8.635, 10.223], [8.365, 6.274, 15.534]]}, "structure_after_r2SCAN": {"cell_angstrom": [10.5, 10.5, 28.0], "elements": "O O Si O O O O Si Si O O Si O O O Si O O Si Si Si O O Si O O O Si O O Si Si O O O O O Si Si O O O Si Si O O Si O O Si O O O O O O O O O Si O Si Si O O O O Si Si O O Si Hf O O O Hf Hf O O O Hf O Hf O Hf Hf O O Hf Hf O O O O Hf O O O O Hf Hf O Hf Hf O O O O O O O O O Hf Hf Hf Hf O O O O O Hf O O Hf O O O O Hf O O O Hf Hf O O O Hf O O O O W Li O Li Li Li O O O O O O O W Li Li", "tags": "10001011101011000110110111110011001110110101000100010101111001010000100011221212111121222222212221121212211211221112122212211111111212221122122111111111111111111", "positions_angstrom": [[9.791, 1.338, 11.597], [0.514, 7.755, 7.947], [7.578, 5.099, 5.986], [5.448, 2.96, 7.34], [2.018, 9.977, 12.911], [6.96, 9.418, 5.768], [8.363, 7.399, 11.154], [7.554, 3.517, 11.349], [2.592, 0.576, 9.389], [1.35, 4.02, 5.401], [-0.061, 8.541, 15.646], [0.034, 3.964, 6.386], [1.31, 1.263, 9.914], [6.001, 7.211, 12.32], [3.249, 5.728, 5.632], [6.077, 6.374, 8.239], [7.47, 6.648, 5.412], [9.7, 6.159, 9.448], [9.056, 1.24, 10.126], [3.808, 7.034, 6.396], [4.399, 3.946, 11.121], [5.991, 4.033, 11.5], [5.039, 7.69, 5.567], [2.383, 8.413, 12.972], [0.446, 5.96, 11.645], [8.095, 10.423, 10.363], [5.793, 0.965, 10.594], [5.314, 4.782, 15.631], [6.71, 7.757, 7.672], [0.316, 5.029, 7.577], [6.633, 10.384, 9.707], [6.712, 7.468, 10.924], [4.504, 6.445, 7.77], [2.979, 3.756, 7.472], [1.352, 7.433, 13.695], [3.474, 10.459, 10.68], [8.513, 4.822, 11.448], [4.164, 3.02, 8.297], [9.404, 6.072, 11.015], [9.148, 7.222, 13.87], [4.05, 3.232, 5.149], [1.893, 6.068, 9.492], [5.555, 2.891, 5.733], [0.051, 7.264, 14.648], [9.461, 0.794, 8.58], [3.743, 1.508, 8.705], [9.966, 0.881, 7.05], [6.112, 8.868, 10.194], [0.534, 10.145, 6.738], [2.902, 4.169, 5.881], [2.411, 9.718, 8.477], [6.255, 6.338, 9.836], [6.595, 4.036, 5.221], [6.553, 5.646, 15.036], [0.008, 2.388, 6.773], [4.64, 0.436, 13.013], [4.839, 7.398, 16.651], [3.22, 5.047, 11.562], [2.554, 7.625, 11.483], [0.559, 6.25, 8.588], [9.084, 4.483, 5.82], [4.467, 0.969, 11.515], [1.488, 8.949, 7.391], [4.45, 3.992, 9.524], [8.576, 0.774, 6.24], [6.12, 1.372, 5.558], [6.996, 5.216, 7.521], [7.029, 0.372, 6.494], [2.019, 6.104, 11.115], [2.605, 8.134, 6.505], [6.599, 0.377, 8.119], [6.583, 7.89, 6.048], [0.99, 2.046, 16.26], [2.424, 9.164, 18.8], [6.084, 5.58, 22.513], [1.165, 0.332, 20.707], [3.752, 3.699, 18.332], [2.276, 9.079, 20.989], [7.82, 2.634, 12.665], [8.942, 3.831, 20.508], [5.272, 3.18, 15.223], [1.203, 5.351, 17.104], [7.253, 0.176, 17.019], [8.77, 3.931, 18.308], [3.642, 2.082, 22.477], [1.084, 9.326, 17.083], [-0.31, 0.329, 22.094], [3.695, 0.333, 20.513], [8.891, 2.082, 22.468], [2.279, 2.082, 20.998], [7.526, 5.58, 20.985], [8.889, 5.585, 22.464], [6.086, 9.075, 22.513], [4.776, 0.336, 15.744], [0.833, 2.08, 22.521], [4.941, 0.327, 22.098], [3.693, 3.829, 20.514], [2.577, 2.147, 18.985], [-0.302, 5.716, 18.315], [6.412, 3.828, 20.706], [3.592, 7.508, 18.224], [4.94, 7.327, 22.091], [0.218, 5.857, 15.463], [4.94, 3.828, 22.099], [7.528, 2.079, 20.99], [10.217, 0.624, 17.007], [2.715, 5.522, 18.743], [1.163, 3.83, 20.707], [7.716, 5.596, 18.893], [4.896, 9.307, 18.367], [8.94, 7.329, 20.502], [6.412, 0.329, 20.703], [-0.096, 1.96, 14.438], [4.111, 5.47, 14.734], [3.717, 0.458, 18.409], [-0.312, 3.83, 22.096], [6.363, 8.775, 16.919], [2.276, 5.582, 20.991], [0.832, 5.583, 22.515], [8.944, 0.334, 20.506], [7.981, 7.54, 16.724], [3.69, 7.328, 20.507], [6.085, 2.076, 22.517], [5.367, 7.178, 14.244], [8.113, 2.042, 18.885], [10.121, 8.959, 18.432], [8.769, 0.163, 18.352], [2.493, 9.417, 15.442], [2.431, 3.665, 16.666], [3.863, 8.425, 13.631], [1.924, 7.325, 17.111], [-0.313, 7.33, 22.088], [7.601, 8.969, 18.873], [1.159, 7.33, 20.696], [3.642, 9.078, 22.463], [7.526, 9.079, 20.983], [6.432, 2.018, 16.384], [2.195, 0.634, 17.098], [6.41, 7.329, 20.696], [0.834, 9.077, 22.513], [8.915, 7.283, 18.43], [8.892, 9.081, 22.458], [3.641, 5.583, 22.468], [8.091, 2.614, 10.074], [3.871, 2.49, 11.629], [8.939, 1.379, 13.538], [3.407, 3.541, 14.719], [7.735, 1.483, 14.839], [8.925, 8.521, 12.571], [1.12, 0.797, 11.726], [8.396, 8.743, 14.911], [8.923, 10.12, 13.451], [-0.029, 3.469, 17.233], [2.576, 1.652, 14.659], [5.022, 4.771, 17.248], [6.484, 8.679, 14.908], [4.993, 2.011, 17.953], [7.592, 3.534, 16.794], [3.473, 0.095, 14.524], [3.908, 8.626, 10.415], [8.29, 6.085, 15.23]]}, "run_times": ["melt and quench of 2 cells with the learned potential PET-MAD, 64 runs (161 atoms): 2,930 to 5,419 s each on 4 vCPUs (AMD EPYC, Intel Xeon).", "r²SCAN relaxation, 127 runs (161 atoms): 95 to 744 s each on 16 vCPUs (AMD EPYC, Intel Xeon).", "HSE06 single point, 4 runs (161 atoms): 447 to 603 s each on 16 vCPUs (AMD EPYC, Intel Xeon)."]}